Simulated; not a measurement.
{"material": "amorphous W₆₄Ni₃₆", "nominal_atomic_percent": {"Ni": 36.0, "W": 64.0}, "how_its_cells_were_made": "The learned potential PET-MAD-S 1.6 cooled 6 melts of about 100 atoms (starting temperature 2500 to 2900 K) at 20 to 22 K/ps, with its pressure corrected to DFT's, to 45% of their starting temperature, and then to 300 K in a few ps. VASP, in r²SCAN at one k-point, without spin, then relaxed each glass's atoms and volume at 0 K. So fast a quench leaves more disorder than a real glass has, and the composition may really crystallise or unmix.", "cell": "Number 1 of 5. One cell's values scatter about the glass's.", "atoms_in_the_cell": {"Ni": 36, "W": 64}, "structure": {"method": "A learned potential's quench, relaxed in r²SCAN by VASP.", "cubic_cell_side_angstrom": 11.24, "positions_angstrom": {"Ni": [[2.31, 4.87, 10.82], [9.0, 11.22, 10.88], [8.3, 9.92, 6.58], [5.89, 2.76, 2.74], [7.59, 0.65, 7.79], [9.46, 5.1, 1.08], [5.08, 6.45, 6.34], [2.71, 8.09, 3.54], [2.07, 4.12, 1.83], [1.62, 10.0, 10.44], [6.45, 8.31, 7.19], [7.76, 9.95, 9.18], [2.04, 3.36, 4.14], [3.87, 10.83, 4.22], [5.4, 1.73, 7.88], [1.8, 5.79, 3.71], [10.75, 2.84, 7.16], [3.5, 1.94, 2.6], [2.13, 8.52, 1.2], [7.34, 9.74, 2.36], [7.45, 6.63, 3.42], [1.83, 9.77, 5.18], [0.04, 2.3, 4.98], [8.12, 10.95, 4.33], [6.06, 5.21, 2.19], [3.45, 4.85, 5.5], [10.82, 10.86, 4.44], [7.09, 3.34, 0.71], [2.95, 5.38, 7.83], [7.54, 0.87, 1.51], [4.47, 5.7, 9.85], [2.46, 2.23, 0.22], [6.05, 3.63, 9.63], [11.09, 8.6, 9.33], [8.17, 9.23, 0.22], [9.79, 5.96, 3.42]], "W": [[7.76, 3.26, 7.56], [4.03, 4.37, 3.25], [0.15, 0.51, 0.08], [2.29, 7.14, 5.84], [6.75, 5.62, 11.1], [6.06, 10.49, 0.17], [6.91, 5.87, 8.4], [3.21, 11.17, 1.14], [9.36, 1.71, 3.52], [9.1, 7.6, 1.77], [4.14, 9.01, 5.92], [6.18, 7.67, 1.34], [2.13, 7.23, 10.19], [0.88, 4.65, 5.96], [11.0, 8.8, 0.51], [4.85, 6.77, 3.9], [8.13, 3.93, 2.92], [11.01, 3.97, 2.92], [7.28, 1.53, 10.02], [8.75, 4.15, 10.09], [5.19, 1.62, 0.46], [0.76, 6.86, 7.89], [3.6, 3.15, 9.33], [3.37, 0.27, 6.81], [10.52, 6.6, 5.63], [4.43, 4.06, 0.59], [4.51, 9.24, 2.38], [9.78, 10.55, 2.09], [9.0, 7.87, 7.74], [9.03, 8.62, 4.33], [2.16, 9.51, 8.07], [0.91, 4.18, 8.77], [9.74, 5.2, 7.84], [3.69, 0.39, 9.8], [6.41, 8.77, 4.51], [9.24, 4.07, 5.34], [7.11, 2.07, 5.3], [7.72, 6.41, 5.94], [6.29, 8.05, 9.84], [4.02, 7.63, 8.22], [8.76, 7.2, 10.26], [5.36, 10.24, 8.41], [10.12, 10.66, 8.61], [9.44, 2.24, 0.92], [1.33, 10.29, 2.63], [5.12, 4.1, 7.22], [4.46, 2.19, 5.05], [9.85, 1.91, 9.26], [0.22, 8.17, 3.66], [0.26, 3.54, 0.14], [11.04, 9.07, 6.42], [4.03, 8.95, 10.76], [3.64, 6.53, 1.34], [0.59, 0.37, 6.8], [10.98, 5.97, 10.33], [0.74, 1.57, 2.41], [6.29, 4.53, 4.82], [5.88, 0.35, 3.22], [0.62, 6.34, 1.53], [2.36, 2.78, 6.93], [2.02, 0.98, 4.61], [5.96, 11.02, 5.95], [1.29, 1.35, 9.14], [9.37, 1.0, 6.18]]}}, "density": {"method": "The volume that VASP's r²SCAN gave after the learned potential's quench.", "known_error": "Against 31 measured amorphous metals it was 3% high on average, and its root-mean-square error in a change was 9%.", "g_per_cm3": 16.2}, "resistivity": {"method": "Calculated by the Kubo–Greenwood formula, in r²SCAN without spin, by our plane-wave PAW DFT code, at 500 eV on a shifted 3×3×3 mesh. The formula's delta function is broadened to a half-width of 0.1 eV at 1/e of its height. The conductivity is averaged over the axes. The structure is VASP's relaxed one, with no thermal motion, so the temperature enters only by the Fermi function. Spin–orbit coupling, localisation beyond the cell, and a real sample's impurities, voids and surfaces are left out.", "known_error": "It narrowly missed our bar on 93 measured amorphous metals with under 40% of Mn, Fe and Co. It was about 10% low on average, and the root-mean-square error of the logarithm was 26% (32% among films), against 53% for one constant. By a split made afterwards, the 71 that are based on transition metals give 21% against 28%, with 83% of clearly different pairs in the right order, where our bar is 85%. All ten that measure over 300 µΩ cm came out at 0.4 to 0.7 of that. Only one of the 93 held nitrogen, and none was a boride or phosphide of an early transition metal.", "at_300_k_microohm_cm": 147.0, "at_other_broadenings_microohm_cm": {"0.05 eV": 147.0, "0.2 eV": 144.0, "0.4 eV": 137.0}, "notes_on_the_results": {"cautions": ["Among the checked alloys that were calculated at 100 to 200 µΩ cm, one constant did as well as this method (22%), so a small difference from another such alloy may not be real."]}}, "density_of_states": {"method": "Our sums over the same levels, in r²SCAN without spin, by our plane-wave PAW DFT code, each broadened by exp(−x²/s²) with s = 0.15 eV, and counting both spins.", "known_error": "It wasn't checked against measurements. A measured Sommerfeld coefficient is larger than the bare one, by the electrons' coupling to vibrations and spins.", "at_the_fermi_level_per_ev_and_atom": 0.76}, "run_times": ["r²SCAN ground state and Kubo–Greenwood sums in our DFT code (100 atoms): 310 s on 16 vCPUs (AMD EPYC)."]}